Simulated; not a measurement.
{"formula": "RbCd4AsP2", "space_group": "R-3m", "property": "refractive index and optical absorption", "method": {"name": "r²SCAN+rVV10 by independent particles, moved to HSE06's gap, without excitons, local fields, phonons or spin–orbit coupling", "program": "dft", "known_error": "In our tests on 54 crystals with direct gaps over 1.2 eV, it missed the refractive index measured below the gap by 3% on average, while Abbe numbers were about a quarter too high, and absorption near the edge was often only half the measured."}, "caution": "Some of these results are doubtful; see the notes after them.", "structure": {"cell": {"a": 4.386, "c": 36.747}, "sites": [["Rb", "3a", 0, 0, 0], ["Cd", "6c", 0, 0, 0.1989], ["Cd", "6c", 0, 0, 0.4105], ["As", "3b", 0, 0, 0.5], ["P", "6c", 0, 0, 0.2689]], "relaxed_in": "r²SCAN+rVV10", "starting_structure": "a calculated one from the Open Quantum Materials Database"}, "values": {"refractive_index_at_long_wavelengths": 3.39, "electronic_permittivity": 11.5, "refractive_index_at_589_nm": 4.48, "refractive_index_at_589_nm_by_polarisation": {"across c": 4.63, "along c": 4.17}, "birefringence_at_long_wavelengths": 0.432, "birefringence_at_589_nm": 0.459, "abbe_number": null, "onset_of_direct_absorption_at_1_per_μm_eV": 0.57, "onset_above_band_gap_eV": 0.04, "onset_of_direct_absorption_at_10_per_μm_eV": 2.03, "direct_absorption_at_589_nm_per_μm": 22, "efficiency_of_an_ideal_solar_cell_0.5_μm_thick_by_direct_absorption_percent": 15.4}, "ground_state": {"method": "r²SCAN+rVV10", "program": "dft", "energy_above_hull_meV_per_atom": 0, "magnetic_order": "none"}, "notes_on_the_results": {"notes": ["Every transition is moved up by 0.28 eV, which makes the least direct gap 0.53 eV, as in HSE06. That is also its band gap.", "The transition across r²SCAN+rVV10's least direct gap, at Γ, is allowed: its Kane energy 2|p|²/m is 4.82 eV, as a mean over polarisations (7.2 across c and 0.00 along c). That is summed over the 2 transitions within about 0.03 eV of the lowest.", "Some polarisation reaches 1 per μm at 0.55 eV, and at 1.26 eV all of them do, a spread of 0.71 eV. By axis, it is first reached at 0.55 eV across c and 1.26 eV along c.", "Up to 8 eV, the mean ε₂, smoothed by 0.1 eV, has peaks of 2.1 at 0.9 eV, 12 at 2.3 eV, 15 at 3.4 eV and 20 at 4.4 eV.", "Light of 589 nm lies above the direct gap, so the index there is the real part of a complex one, which we haven't tested and which can change fast with the wavelength. The mean index doesn't rise from 656 nm to 486, where it is 3.81 and 3.04, so it has no Abbe number.", "Sunlight (AM1.5G) offers 65.6 mA/cm² above the band gap of 0.53 eV, of which a film 500 nm thick on a mirror, with no reflection at its front, absorbs 61.9. With only the radiative loss of a perfect absorber with that gap, a film's efficiency would be 15.4%. That is as uncertain as the absorption near the edge.", "The shift exceeds the gap that it corrects, so the strength of the absorption near the edge is uncertain.", "Spin–orbit coupling, which is left out, narrows the least direct gap by 0.06 eV, and may move the onsets by as much.", "The onsets share the error of HSE06's gap. In our tests on 27 semiconductors to which it gave under 1 eV, HSE06 missed the measured gap by 0.2 eV on average.", "The remaining notes are on the crystal's structure and ground state.", "In r²SCAN+rVV10, a gap as narrow as this crystal's is often half the real one, or less."]}, "run_times": {"this_property": ["HSE06 single point with band energies, 2 runs (8 atoms, 100 k-points): 45 s (bands at 1 k-point) and 54 s (bands at 3 k-points) on 16 vCPUs (Intel Xeon).", "r²SCAN+rVV10 single point with independent-particle optics (8 atoms, 169 k-points, 95 bands, k·p interpolation between the k-points): 23 s on 4 vCPUs (AMD EPYC).", "r²SCAN+rVV10 single point with independent-particle optics (8 atoms, 169 k-points, 1 k-point for the optics, 11 empty bands): 34 s on 4 vCPUs (Intel Xeon).", "Together these used 30 vCPU-minutes."]}}